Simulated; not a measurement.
{"formula": "Na2MgSi5O12", "space_group": "P2/c", "property": "point defect", "of": {"defect": "F on O's site", "site": ["O", "4g", 0.1929, 0.4942, 0.9018]}, "method": {"name": "r²SCAN supercell at one k-point, searched from several starting structures in PBEsol, corrected for its size, and set against HSE06's band edges", "program": "VASP 6.6.1, with our DFT code for the band edges and the permittivity, and pydefect 0.10.1 for the correction"}, "notes": ["The remaining notes are on the crystal's structure and ground state.", "The gap in r²SCAN is typically 20 to 30% too narrow, by our tests."], "caution": "Some of these results are doubtful; see the notes after them.", "values": {"host_band_gap_eV": 7.0, "stable_charges": null, "transition_levels": [{"charges": "+1/0", "above_valence_band_eV": null, "below_conduction_band_eV": null}, {"charges": "0/-1", "above_valence_band_eV": null, "below_conduction_band_eV": null}], "formation_energy_with_fermi_level_at_valence_band_top_eV": {"+1": -2.94, "0": null, "-1": 8.59}, "formation_energy_with_fermi_level_in_mid_gap_eV": 0.56, "growth_for_these_energies": {"favours_the_defect": "most", "chemical_potentials_from_elements_at_0_K_eV": {"F": -5.25, "O": -4.53}, "in_equilibrium_with": ["the phases into which the crystal would decompose, in its place", "elemental Si", "solid SiO₂ from the Materials Project", "solid Na₂Si₂O₅ from the Materials Project", "solid Na₂Mg₂Si₆O₁₅", "solid NaMg₃Si₄O₁₁F from the Materials Project"]}, "unpaired_electrons": {"+1": 0, "0": 1, "-1": 0}}, "structure": {"cell": {"a": 5.272, "b": 8.629, "c": 9.236, "beta": 104.62}, "sites": [["Na", "2e", 0, 0.052, 0.25], ["Na", "2f", 0.5, 0.4571, 0.25], ["Mg", "2e", 0, 0.6553, 0.25], ["Si", "2f", 0.5, 0.8469, 0.25], ["Si", "4g", 0.1989, 0.3351, 0.4628], ["Si", "4g", 0.3182, 0.1515, 0.0448], ["O", "4g", 0.0854, 0.2472, 0.0924], ["O", "4g", 0.1929, 0.4942, 0.9018], ["O", "4g", 0.2606, 0.1558, 0.8621], ["O", "4g", 0.3004, 0.307, 0.6439], ["O", "4g", 0.3168, 0.0151, 0.6243], ["O", "4g", 0.3994, 0.2336, 0.3872]], "relaxed_in": "r²SCAN", "starting_structure": "a measured one from the Crystallography Open Database"}, "ground_state": {"method": "r²SCAN", "program": "our DFT code", "energy_above_hull_meV_per_atom": 13, "magnetic_order": "none"}, "notes_on_the_results": {"notes": ["Charges from +1 to −1 were calculated, in a supercell of 120 atoms whose images lie 10.1 Å apart. There, at one mean-value k-point, away from Γ, VASP relaxed 13 defect structures with PBEsol, and then, with r²SCAN, the best at each charge that the defect held. A relaxation stops, often at its first step in the second functional, once it is predicted to gain under 4 meV more in the first or 8 meV in the second, and that gain is counted. One that runs out of steps may have up to 50 meV left. The size correction (after Kumagai and Oba) uses a static permittivity of 6.5 to 7.7 by axis. Of three sites it is on the one that is lowest at a charge of +1, by 0.67 and 0.76 eV in PBEsol. Its other charges were started only there, and on another site its levels may differ. Of the six sites that O has, only three were calculated.", "Aligned by the mean electrostatic potential, HSE06's valence-band top lies 0.86 eV below r²SCAN's, and its conduction-band bottom 0.22 eV above r²SCAN's, whose gap is 5.92 eV with the supercell's settings. Unless it is said below, a deep level stays put while those edges move, so its depth changes by that edge's shift.", "The charges' crossing (+1/−1) lies 5.76 eV above the valence-band top.", "At a charge of +1, it has 1 Si at 1.64 Å and 1 Mg at 2.23 Å, where O had 1 Si at 1.57 Å and 1 Mg at 1.99 Å. At a charge of −1, it has 2 Si at 1.86 to 2.31 Å and 2 Na at 2.34 to 2.39 Å, where O had 1 Si at 1.57 Å, 1 Mg at 1.99 Å and 1 Na at 2.43 Å (of which 1 Mg is now 2.98 Å away), and lies 1.6 Å off the site. At a charge of 0 the defect has the localised electron. 41% of its orbital is on one Si, with 23% in all on two O and 16% on one F nearby. The Si's 3 bonds to O, of 1.61 Å, lengthen by 0.08 Å, and its bond to F, of 1.64 Å, lengthens by 0.17 Å. The Si moves 0.35 Å relative to those neighbours.", "These energies put the crystal 13 meV per atom above its competing phases of other formulas, which is within the functional's error, so it is taken as level with them, which narrows the chemical potentials' range or fixes them.", "The following capture's numbers are only for information, and aren't settled, since the energy of one of its two charges isn't. At a charge of 0 the defect can capture a hole from the valence-band top, which frees 5.03 eV. The atoms then move, by 4.2 amu^½ Å in mass-weighted distance, and give 3.00 eV to phonons, so the emission peaks at 2.02 eV. Of that relaxation, 0.41 eV is the correction for the cell's size, mostly for the ions' polarisation beyond it. The motion and its forces are only those within the cell. By the forces that set off that motion, the phonons' mean energy is 62 meV, and so the Huang–Rhys factor is 48. That makes the band 1.02 eV wide at half its height in the cold, and 1.11 eV at 300 K. The two states' parabolas cross 0.34 eV up, which is the classical barrier to capture without light. Any error in HSE06's gap passes into these energies.", "At a charge of 0 the electron is loosely trapped. In our tests such ones came out up to 1.1 eV deeper than in HSE06, so that charge's energy and levels aren't settled.", "These numbers aren't settled, and are only for information. The charges that came out stable are +1, 0 and −1. With the Fermi level at the valence-band top, the formation energy came out at 2.09 eV at a charge of 0. A localised carrier's energy is from an orbital of the distorted cell without it, and moves with its band edge from r²SCAN to HSE06. Counted from the valence-band top, the runs put the level (+1/0) at 5.03 eV and the level (0/−1) at 6.50 eV.", "F₂ and O₂ are taken as no richer than at 1000 K and 1 bar, and all else is at 0 K. With the Fermi level less than 2.94 eV above the valence-band top its energy is below zero, so it would form until it had pushed the Fermi level back.", "Only the nearest neighbours are listed, so longer bonds may be left out. HSE06 often makes so wide a gap too narrow, by a few tenths of an eV or, in the widest, by over 2 eV, so levels may lie further from one edge or both than is given, and one just inside the true gap may be missed. The edges' error also passes into the formation energies of charged states, and of those with a shallow or localised carrier."], "on_the_method": {"known_error": "Twenty donors' levels were 0.15 eV from measured ones on average, but the seven deeper than 0.1 eV were 0.4 off and the worst 1.4; formation energies were 0.5 eV off for Schottky and Frenkel pairs, nearly all in halides, and a like calculation of neutral oxygen vacancies was 0.8 eV off."}}, "run_times": {"this_property": ["Our DFT code, r²SCAN single point (40 atoms, 24 k-points): 16 s on 4 vCPUs (AMD EPYC).", "Our DFT code, HSE06 single point with band energies (40 atoms, 16 k-points, bands at 1 k-point): 2.4 min on 16 vCPUs (Intel Xeon).", "Our DFT code, r²SCAN single point with band energies (40 atoms, 54 k-points, bands at 4 k-points): 10 s on 16 vCPUs (Intel Xeon).", "Our DFT code, r²SCAN DFPT Γ-point phonons, permittivity and Born charges with their ground state (40 atoms, 24 k-points, further k-points of its own for the field's response): 1.7 min on 16 vCPUs (AMD EPYC).", "pydefect, finite-size charge corrections, 15 runs: 2 to 8 s each on 4 vCPUs (AMD EPYC), summing to 55 s.", "Its runs, timed or not, include those on the perfect crystal, and any on an element, but not those behind its hull of competing phases."]}}